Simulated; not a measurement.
{"series": "On GaN(0001), with three F for every four top Ga atoms, a reagent hands one Cl to one Ga atom, and leaves with one of the surface's halogen atoms", "what_changes": "the reagent", "about": "These values are gathered from the members' own records, and the series may have further members that aren't given here. A pair of members is compared in the methods that have both. The methods disagree on it if two put it in opposite orders, each by more than any stated margin, and it's otherwise too close to tell if one is within that margin. Signs are counted likewise. A percentage is null where the mean size is within the margin. Agreement between methods doesn't show that they're right.", "quantities": [{"quantity": "the barrier from the lowest earlier minimum on the surface to the saddle, in eV", "methods_and_checks": ["A model of a step in thermal atomic layer etching. Materials and reagents are varied systematically, so this pair needn't be a known or workable etch. A star marks what is bound to the surface. Each gas is the one written molecule, though some would condense or form dimers, as those of Al and Ga do strongly. Plane-wave PAW DFT on slabs in the DFT code, with no zero-point terms. A learned potential proposed the structures, r²SCAN+rVV10 converged them, and any other method is a single point on those. This sort missed our check against the temperatures at which chlorosilanes begin to exchange Cl for F on fluoride powders, which tests only an order. Over 14 cases, the path's highest point over the free reagent in r²SCAN+rVV10 put 16 of 22 like pairs (73%) in the measured order, where the mark was 75% and chance gives 50%. No other reagent or sort of surface was tested. Si(CH₃)₄, which doesn't react, lay above SiCl₄ on 5 of the 5 fluorides that have both values, where the mark was 5 of 6. No single step's measured barrier was found. RPBE has no dispersion term, so can put a state that dispersion binds, as it does a large adsorbed molecule, far too high. The methods' agreement is therefore also counted without it. A search with twice the effort and another seed led DFT to a highest saddle or a product over 0.1 eV lower in 8 of 28 repeated cases (by up to 1.19 eV), and to another sort of outcome in 3. On bare oxides alone, it found a lower one in 4 of 7. "], "members": [{"member": "AlCl(CH₃)₂", "note": "F* + AlCl(CH₃)₂ → Cl* + AlF(CH₃)₂. Al goes to a bridging F that isn't bonded to that Ga atom. The path starts after a move of one of the surface's F, whose barrier is unknown. In r²SCAN+rVV10 this path's own products lie 2.6 eV above the saddle. Its own record lists a doubt. ", "r²SCAN+rVV10": 0.03, "HSE06-D3(BJ)": 0.03, "rev-vdW-DF2": 0.03, "RPBE": 0.07, "ωB97M-V": 0.02}, {"member": "SiCl₂(CH₃)₂", "note": "F* + SiCl₂(CH₃)₂ → Cl* + SiFCl(CH₃)₂. Si goes to a bridging F that isn't bonded to that Ga atom. The path starts after a move of one of the surface's F, whose barrier is unknown. In r²SCAN+rVV10 this path's own products lie 0.2 eV above the saddle. Its own record lists a doubt.", "r²SCAN+rVV10": 0.44, "HSE06-D3(BJ)": 0.66, "rev-vdW-DF2": 0.33, "RPBE": 0.37, "ωB97M-V": 0.34}, {"member": "SiCl₄", "note": "F* + SiCl₄ → Cl* + SiFCl₃. Si goes to a terminal F that isn't bonded to that Ga atom. The path's last stretch only trades one F for another, and may not be needed. The path starts after a move of one of the surface's F, whose barrier is unknown. Its own record lists a doubt. ", "r²SCAN+rVV10": 0.14, "HSE06-D3(BJ)": 0.18, "rev-vdW-DF2": 0.12, "RPBE": 0.27, "ωB97M-V": 0.15}, {"member": "SiHCl(CH₃)₂", "note": "F* + SiHCl(CH₃)₂ → Cl* + SiHF(CH₃)₂. Si goes to a bridging F that isn't bonded to that Ga atom. Another pose relaxed to a reacted state, so there may be an easier way. The path starts after a move of one of the surface's F, whose barrier is unknown. In r²SCAN+rVV10 this path's own products lie 0.4 eV above the saddle. Its own record lists a doubt.", "r²SCAN+rVV10": 0.43, "HSE06-D3(BJ)": 0.65, "rev-vdW-DF2": 0.49, "RPBE": 0.9, "ωB97M-V": 0.38}, {"member": "TiCl₄", "note": "F* + TiCl₄ → Cl* + TiFCl₃. Ti goes to a bridging F of the same Ga atom. The Ti–F bond is already made at the path's start, and its forming may have a barrier. The path starts after a move of one of the surface's F, whose barrier is unknown. In r²SCAN+rVV10 this path's own products lie 1.4 eV above the saddle. DFT also followed a path whose top lies 0.40 eV lower. No path was converged up to one of its minima, so a higher saddle may lie there. In r²SCAN+rVV10 another proposed path, which wasn't followed, has a saddle 0.4 eV lower. Its path's highest saddle is another motion's."}], "agreement": {"margin": 0.03, "all methods but RPBE": {"on_each_member's_sign": {"agree": 3, "disagree": 0, "too_close_to_tell": 1}, "on_each_pair's_order": {"agree": 5, "disagree": 0, "too_close_to_tell": 1}}, "all methods": {"on_each_member's_sign": {"agree": 3, "disagree": 0, "too_close_to_tell": 1}, "on_each_pair's_order": {"agree": 5, "disagree": 0, "too_close_to_tell": 1}}, "HSE06-D3(BJ) against r²SCAN+rVV10": {"on_each_member's_sign": {"agree": 3, "disagree": 0, "too_close_to_tell": 1}, "on_each_pair's_order": {"agree": 5, "disagree": 0, "too_close_to_tell": 1}, "mean_difference": 0.12, "mean_absolute_difference_as_percent_of_the_mean_size": 46.2, "mean_absolute_difference_in_changes_between_members_as_percent_of_their_mean_size": 55.3}, "rev-vdW-DF2 against r²SCAN+rVV10": {"on_each_member's_sign": {"agree": 3, "disagree": 0, "too_close_to_tell": 1}, "on_each_pair's_order": {"agree": 5, "disagree": 0, "too_close_to_tell": 1}, "mean_difference": -0.0175, "mean_absolute_difference_as_percent_of_the_mean_size": 18.3, "mean_absolute_difference_in_changes_between_members_as_percent_of_their_mean_size": 34.9}, "ωB97M-V against r²SCAN+rVV10": {"on_each_member's_sign": {"agree": 3, "disagree": 0, "too_close_to_tell": 1}, "on_each_pair's_order": {"agree": 5, "disagree": 0, "too_close_to_tell": 1}, "mean_difference": -0.0375, "mean_absolute_difference_as_percent_of_the_mean_size": 16.3, "mean_absolute_difference_in_changes_between_members_as_percent_of_their_mean_size": 24.3}, "RPBE against r²SCAN+rVV10": {"on_each_member's_sign": {"agree": 3, "disagree": 0, "too_close_to_tell": 1}, "on_each_pair's_order": {"agree": 5, "disagree": 0, "too_close_to_tell": 1}, "mean_difference": 0.143, "mean_absolute_difference_as_percent_of_the_mean_size": 68.3, "mean_absolute_difference_in_changes_between_members_as_percent_of_their_mean_size": 112.5}}}, {"quantity": "the largest rise on the whole way from the reactants to the products, any desorption included, in eV", "methods_and_checks": ["A model of a step in thermal atomic layer etching. Materials and reagents are varied systematically, so this pair needn't be a known or workable etch. A star marks what is bound to the surface. Each gas is the one written molecule, though some would condense or form dimers, as those of Al and Ga do strongly. Plane-wave PAW DFT on slabs in the DFT code, with no zero-point terms. A learned potential proposed the structures, r²SCAN+rVV10 converged them, and any other method is a single point on those. This sort missed our check against the temperatures at which chlorosilanes begin to exchange Cl for F on fluoride powders, which tests only an order. Over 14 cases, the path's highest point over the free reagent in r²SCAN+rVV10 put 16 of 22 like pairs (73%) in the measured order, where the mark was 75% and chance gives 50%. No other reagent or sort of surface was tested. Si(CH₃)₄, which doesn't react, lay above SiCl₄ on 5 of the 5 fluorides that have both values, where the mark was 5 of 6. No single step's measured barrier was found. RPBE has no dispersion term, so can put a state that dispersion binds, as it does a large adsorbed molecule, far too high. The methods' agreement is therefore also counted without it. A search with twice the effort and another seed led DFT to a highest saddle or a product over 0.1 eV lower in 8 of 28 repeated cases (by up to 1.19 eV), and to another sort of outcome in 3. On bare oxides alone, it found a lower one in 4 of 7. "], "members": [{"member": "AlCl(CH₃)₂", "note": "F* + AlCl(CH₃)₂ → Cl* + AlF(CH₃)₂. Al goes to a bridging F that isn't bonded to that Ga atom. The path starts after a move of one of the surface's F, whose barrier is unknown. In r²SCAN+rVV10 this path's own products lie 2.6 eV above the saddle. In r²SCAN+rVV10 it is the leaving molecule's desorption (with any later settling of the surface), after the exchange, from the most strongly bound state that a separate search found, into which no path was calculated. Along the path alone it's 3.31 eV. Its own record lists a doubt. ", "r²SCAN+rVV10": 3.5, "HSE06-D3(BJ)": 3.64, "rev-vdW-DF2": 2.9, "RPBE": 1.86, "ωB97M-V": 3.43}, {"member": "SiCl₂(CH₃)₂", "note": "F* + SiCl₂(CH₃)₂ → Cl* + SiFCl(CH₃)₂. Si goes to a bridging F that isn't bonded to that Ga atom. The path starts after a move of one of the surface's F, whose barrier is unknown. In r²SCAN+rVV10 this path's own products lie 0.2 eV above the saddle. It runs up to products 0.1 eV above their lowest form. Its own record lists a doubt.", "r²SCAN+rVV10": 1.33, "HSE06-D3(BJ)": 1.43, "rev-vdW-DF2": 1.08, "RPBE": 0.37, "ωB97M-V": 1.38}, {"member": "SiCl₄", "note": "F* + SiCl₄ → Cl* + SiFCl₃. Si goes to a terminal F that isn't bonded to that Ga atom. The path's last stretch only trades one F for another, and may not be needed. The path starts after a move of one of the surface's F, whose barrier is unknown. Its rise runs up to a product that has a lower form."}, {"member": "SiHCl(CH₃)₂", "note": "F* + SiHCl(CH₃)₂ → Cl* + SiHF(CH₃)₂. Si goes to a bridging F that isn't bonded to that Ga atom. Another pose relaxed to a reacted state, so there may be an easier way. The path starts after a move of one of the surface's F, whose barrier is unknown. In r²SCAN+rVV10 this path's own products lie 0.4 eV above the saddle. In r²SCAN+rVV10 it is the leaving molecule's desorption (with any later settling of the surface), after the exchange, from the most strongly bound state that a separate search found, into which no path was calculated. Along the path alone it's 1.30 eV. It runs up to products 0.1 eV above their lowest form. Its own record lists a doubt.", "r²SCAN+rVV10": 1.43, "HSE06-D3(BJ)": 1.57, "rev-vdW-DF2": 1.15, "RPBE": 0.9, "ωB97M-V": 1.45}, {"member": "TiCl₄", "note": "F* + TiCl₄ → Cl* + TiFCl₃. Ti goes to a bridging F of the same Ga atom. The Ti–F bond is already made at the path's start, and its forming may have a barrier. The path starts after a move of one of the surface's F, whose barrier is unknown. In r²SCAN+rVV10 this path's own products lie 1.4 eV above the saddle. DFT also followed a path whose top lies 0.40 eV lower. No path was converged up to one of its minima, so a higher saddle may lie there. In r²SCAN+rVV10 another proposed path, which wasn't followed, has a saddle 0.4 eV lower. Its path's highest saddle is another motion's. In r²SCAN+rVV10 it is the leaving molecule's desorption (with any later settling of the surface), after the exchange, from the most strongly bound state that a separate search found, into which no path was calculated. Along the path alone it's 2.03 eV. It runs up to products 0.1 eV above their lowest form. Its own record lists a doubt.", "r²SCAN+rVV10": 2.77, "HSE06-D3(BJ)": 2.99, "rev-vdW-DF2": 2.18, "RPBE": 0.88, "ωB97M-V": 2.77}], "agreement": {"margin": 0.03, "all methods but RPBE": {"on_each_member's_sign": {"agree": 4, "disagree": 0}, "on_each_pair's_order": {"agree": 6, "disagree": 0}}, "all methods": {"on_each_member's_sign": {"agree": 4, "disagree": 0}, "on_each_pair's_order": {"agree": 5, "disagree": 0, "too_close_to_tell": 1}}, "HSE06-D3(BJ) against r²SCAN+rVV10": {"on_each_member's_sign": {"agree": 4, "disagree": 0}, "on_each_pair's_order": {"agree": 6, "disagree": 0}, "mean_difference": 0.15, "mean_absolute_difference_as_percent_of_the_mean_size": 6.6, "mean_absolute_difference_in_changes_between_members_as_percent_of_their_mean_size": 4.6}, "rev-vdW-DF2 against r²SCAN+rVV10": {"on_each_member's_sign": {"agree": 4, "disagree": 0}, "on_each_pair's_order": {"agree": 6, "disagree": 0}, "mean_difference": -0.43, "mean_absolute_difference_as_percent_of_the_mean_size": 19.0, "mean_absolute_difference_in_changes_between_members_as_percent_of_their_mean_size": 17.3}, "ωB97M-V against r²SCAN+rVV10": {"on_each_member's_sign": {"agree": 4, "disagree": 0}, "on_each_pair's_order": {"agree": 6, "disagree": 0}, "mean_difference": 0.0, "mean_absolute_difference_as_percent_of_the_mean_size": 1.6, "mean_absolute_difference_in_changes_between_members_as_percent_of_their_mean_size": 4.8}, "RPBE against r²SCAN+rVV10": {"on_each_member's_sign": {"agree": 4, "disagree": 0}, "on_each_pair's_order": {"agree": 5, "disagree": 0, "too_close_to_tell": 1}, "mean_difference": -1.25, "mean_absolute_difference_as_percent_of_the_mean_size": 55.6, "mean_absolute_difference_in_changes_between_members_as_percent_of_their_mean_size": 60.6}}}, {"quantity": "the saddle's energy from the gas, in eV", "methods_and_checks": ["A model of a step in thermal atomic layer etching. Materials and reagents are varied systematically, so this pair needn't be a known or workable etch. A star marks what is bound to the surface. Each gas is the one written molecule, though some would condense or form dimers, as those of Al and Ga do strongly. Plane-wave PAW DFT on slabs in the DFT code, with no zero-point terms. A learned potential proposed the structures, r²SCAN+rVV10 converged them, and any other method is a single point on those. This sort missed our check against the temperatures at which chlorosilanes begin to exchange Cl for F on fluoride powders, which tests only an order. Over 14 cases, the path's highest point over the free reagent in r²SCAN+rVV10 put 16 of 22 like pairs (73%) in the measured order, where the mark was 75% and chance gives 50%. No other reagent or sort of surface was tested. Si(CH₃)₄, which doesn't react, lay above SiCl₄ on 5 of the 5 fluorides that have both values, where the mark was 5 of 6. No single step's measured barrier was found. RPBE has no dispersion term, so can put a state that dispersion binds, as it does a large adsorbed molecule, far too high. The methods' agreement is therefore also counted without it. A search with twice the effort and another seed led DFT to a highest saddle or a product over 0.1 eV lower in 8 of 28 repeated cases (by up to 1.19 eV), and to another sort of outcome in 3. On bare oxides alone, it found a lower one in 4 of 7. "], "members": [{"member": "AlCl(CH₃)₂", "note": "F* + AlCl(CH₃)₂ → Cl* + AlF(CH₃)₂. Al goes to a bridging F that isn't bonded to that Ga atom. The path starts after a move of one of the surface's F, whose barrier is unknown. In r²SCAN+rVV10 this path's own products lie 2.6 eV above the saddle. Its own record lists a doubt. ", "r²SCAN+rVV10": -3.23, "HSE06-D3(BJ)": -3.44, "rev-vdW-DF2": -2.7, "RPBE": -1.47, "ωB97M-V": -3.15}, {"member": "SiCl₂(CH₃)₂", "note": "F* + SiCl₂(CH₃)₂ → Cl* + SiFCl(CH₃)₂. Si goes to a bridging F that isn't bonded to that Ga atom. The path starts after a move of one of the surface's F, whose barrier is unknown. In r²SCAN+rVV10 this path's own products lie 0.2 eV above the saddle. Its own record lists a doubt.", "r²SCAN+rVV10": -0.98, "HSE06-D3(BJ)": -1.1, "rev-vdW-DF2": -0.79, "RPBE": 0.23, "ωB97M-V": -1.03}, {"member": "SiCl₄", "note": "F* + SiCl₄ → Cl* + SiFCl₃. Si goes to a terminal F that isn't bonded to that Ga atom. The path's last stretch only trades one F for another, and may not be needed. The path starts after a move of one of the surface's F, whose barrier is unknown. Its own record lists a doubt.", "r²SCAN+rVV10": -0.84, "HSE06-D3(BJ)": -0.82, "rev-vdW-DF2": -0.55, "RPBE": 0.91, "ωB97M-V": -0.85}, {"member": "SiHCl(CH₃)₂", "note": "F* + SiHCl(CH₃)₂ → Cl* + SiHF(CH₃)₂. Si goes to a bridging F that isn't bonded to that Ga atom. Another pose relaxed to a reacted state, so there may be an easier way. The path starts after a move of one of the surface's F, whose barrier is unknown. In r²SCAN+rVV10 this path's own products lie 0.4 eV above the saddle. Its own record lists a doubt.", "r²SCAN+rVV10": -1.05, "HSE06-D3(BJ)": -1.04, "rev-vdW-DF2": -0.7, "RPBE": 0.7, "ωB97M-V": -0.99}, {"member": "TiCl₄", "note": "F* + TiCl₄ → Cl* + TiFCl₃. Ti goes to a bridging F of the same Ga atom. The Ti–F bond is already made at the path's start, and its forming may have a barrier. The path starts after a move of one of the surface's F, whose barrier is unknown. In r²SCAN+rVV10 this path's own products lie 1.4 eV above the saddle. DFT also followed a path whose top lies 0.40 eV lower. No path was converged up to one of its minima, so a higher saddle may lie there. In r²SCAN+rVV10 another proposed path, which wasn't followed, has a saddle 0.4 eV lower. Its path's highest saddle is another motion's."}], "agreement": {"margin": 0.03, "all methods but RPBE": {"on_each_member's_sign": {"agree": 4, "disagree": 0}, "on_each_pair's_order": {"agree": 5, "disagree": 1}}, "all methods": {"on_each_member's_sign": {"agree": 1, "disagree": 3}, "on_each_pair's_order": {"agree": 5, "disagree": 1}}, "HSE06-D3(BJ) against r²SCAN+rVV10": {"on_each_member's_sign": {"agree": 4, "disagree": 0}, "on_each_pair's_order": {"agree": 5, "disagree": 1}, "mean_difference": -0.075, "mean_absolute_difference_as_percent_of_the_mean_size": 5.9, "mean_absolute_difference_in_changes_between_members_as_percent_of_their_mean_size": 11.3}, "rev-vdW-DF2 against r²SCAN+rVV10": {"on_each_member's_sign": {"agree": 4, "disagree": 0}, "on_each_pair's_order": {"agree": 5, "disagree": 1}, "mean_difference": 0.34, "mean_absolute_difference_as_percent_of_the_mean_size": 22.3, "mean_absolute_difference_in_changes_between_members_as_percent_of_their_mean_size": 14.9}, "ωB97M-V against r²SCAN+rVV10": {"on_each_member's_sign": {"agree": 4, "disagree": 0}, "on_each_pair's_order": {"agree": 5, "disagree": 1}, "mean_difference": 0.02, "mean_absolute_difference_as_percent_of_the_mean_size": 3.3, "mean_absolute_difference_in_changes_between_members_as_percent_of_their_mean_size": 6.4}, "RPBE against r²SCAN+rVV10": {"on_each_member's_sign": {"agree": 1, "disagree": 3}, "on_each_pair's_order": {"agree": 5, "disagree": 1}, "mean_difference": 1.62, "mean_absolute_difference_as_percent_of_the_mean_size": 106.1, "mean_absolute_difference_in_changes_between_members_as_percent_of_their_mean_size": 22.8}}}, {"quantity": "the adsorption energy, in eV", "methods_and_checks": ["A model of a step in thermal atomic layer etching. Materials and reagents are varied systematically, so this pair needn't be a known or workable etch. A star marks what is bound to the surface. Each gas is the one written molecule, though some would condense or form dimers, as those of Al and Ga do strongly. Plane-wave PAW DFT on slabs in the DFT code, with no zero-point terms. A learned potential proposed the structures, r²SCAN+rVV10 converged them, and any other method is a single point on those. This sort missed our check against the temperatures at which chlorosilanes begin to exchange Cl for F on fluoride powders, which tests only an order. Over 14 cases, the path's highest point over the free reagent in r²SCAN+rVV10 put 16 of 22 like pairs (73%) in the measured order, where the mark was 75% and chance gives 50%. No other reagent or sort of surface was tested. Si(CH₃)₄, which doesn't react, lay above SiCl₄ on 5 of the 5 fluorides that have both values, where the mark was 5 of 6. No single step's measured barrier was found. RPBE has no dispersion term, so can put a state that dispersion binds, as it does a large adsorbed molecule, far too high. The methods' agreement is therefore also counted without it. A search with twice the effort and another seed led DFT to a highest saddle or a product over 0.1 eV lower in 8 of 28 repeated cases (by up to 1.19 eV), and to another sort of outcome in 3. On bare oxides alone, it found a lower one in 4 of 7. "], "members": [{"member": "AlCl(CH₃)₂", "note": "F* + AlCl(CH₃)₂ → Cl* + AlF(CH₃)₂. The gas is bound as an adduct, by its Al to the surface's F. Its own record lists a doubt.", "r²SCAN+rVV10": -3.25, "HSE06-D3(BJ)": -3.47, "rev-vdW-DF2": -2.73, "RPBE": -1.54, "ωB97M-V": -3.16}, {"member": "SiCl₂(CH₃)₂", "note": "F* + SiCl₂(CH₃)₂ → Cl* + SiFCl(CH₃)₂. Its own record lists a doubt.", "r²SCAN+rVV10": -1.42, "HSE06-D3(BJ)": -1.77, "rev-vdW-DF2": -1.12, "RPBE": -0.14, "ωB97M-V": -1.36}, {"member": "SiCl₄", "note": "F* + SiCl₄ → Cl* + SiFCl₃. The gas is bound as an adduct, by its Si to the surface's F. Its own record lists a doubt. ", "r²SCAN+rVV10": -0.99, "HSE06-D3(BJ)": -1.0, "rev-vdW-DF2": -0.67, "RPBE": 0.75, "ωB97M-V": -1.0}, {"member": "SiHCl(CH₃)₂", "note": "F* + SiHCl(CH₃)₂ → Cl* + SiHF(CH₃)₂. Its own record lists a doubt.", "r²SCAN+rVV10": -1.48, "HSE06-D3(BJ)": -1.69, "rev-vdW-DF2": -1.19, "RPBE": -0.21, "ωB97M-V": -1.37}, {"member": "TiCl₄", "note": "F* + TiCl₄ → Cl* + TiFCl₃. The gas is bound as an adduct, by its Ti to the surface's F. Its own record lists a doubt.", "r²SCAN+rVV10": -2.59, "HSE06-D3(BJ)": -2.68, "rev-vdW-DF2": -2.02, "RPBE": -0.53, "ωB97M-V": -2.57}], "agreement": {"margin": 0.03, "all methods but RPBE": {"on_each_member's_sign": {"agree": 5, "disagree": 0}, "on_each_pair's_order": {"agree": 9, "disagree": 1}}, "all methods": {"on_each_member's_sign": {"agree": 4, "disagree": 1}, "on_each_pair's_order": {"agree": 9, "disagree": 1}}, "HSE06-D3(BJ) against r²SCAN+rVV10": {"on_each_member's_sign": {"agree": 5, "disagree": 0}, "on_each_pair's_order": {"agree": 9, "disagree": 1}, "mean_difference": -0.176, "mean_absolute_difference_as_percent_of_the_mean_size": 9.0, "mean_absolute_difference_in_changes_between_members_as_percent_of_their_mean_size": 14.2}, "rev-vdW-DF2 against r²SCAN+rVV10": {"on_each_member's_sign": {"agree": 5, "disagree": 0}, "on_each_pair's_order": {"agree": 10, "disagree": 0}, "mean_difference": 0.4, "mean_absolute_difference_as_percent_of_the_mean_size": 20.6, "mean_absolute_difference_in_changes_between_members_as_percent_of_their_mean_size": 13.7}, "ωB97M-V against r²SCAN+rVV10": {"on_each_member's_sign": {"agree": 5, "disagree": 0}, "on_each_pair's_order": {"agree": 9, "disagree": 0, "too_close_to_tell": 1}, "mean_difference": 0.054, "mean_absolute_difference_as_percent_of_the_mean_size": 3.0, "mean_absolute_difference_in_changes_between_members_as_percent_of_their_mean_size": 5.4}, "RPBE against r²SCAN+rVV10": {"on_each_member's_sign": {"agree": 4, "disagree": 1}, "on_each_pair's_order": {"agree": 10, "disagree": 0}, "mean_difference": 1.61, "mean_absolute_difference_as_percent_of_the_mean_size": 82.8, "mean_absolute_difference_in_changes_between_members_as_percent_of_their_mean_size": 35.9}}}, {"quantity": "the reaction energy, in eV", "methods_and_checks": ["A model of a step in thermal atomic layer etching. Materials and reagents are varied systematically, so this pair needn't be a known or workable etch. A star marks what is bound to the surface. Each gas is the one written molecule, though some would condense or form dimers, as those of Al and Ga do strongly. Plane-wave PAW DFT on slabs in the DFT code, with no zero-point terms. A learned potential proposed the structures, r²SCAN+rVV10 converged them, and any other method is a single point on those. This sort missed our check against the temperatures at which chlorosilanes begin to exchange Cl for F on fluoride powders, which tests only an order. Over 14 cases, the path's highest point over the free reagent in r²SCAN+rVV10 put 16 of 22 like pairs (73%) in the measured order, where the mark was 75% and chance gives 50%. No other reagent or sort of surface was tested. Si(CH₃)₄, which doesn't react, lay above SiCl₄ on 5 of the 5 fluorides that have both values, where the mark was 5 of 6. No single step's measured barrier was found. RPBE has no dispersion term, so can put a state that dispersion binds, as it does a large adsorbed molecule, far too high. The methods' agreement is therefore also counted without it. A search with twice the effort and another seed led DFT to a highest saddle or a product over 0.1 eV lower in 8 of 28 repeated cases (by up to 1.19 eV), and to another sort of outcome in 3. On bare oxides alone, it found a lower one in 4 of 7. "], "members": [{"member": "AlCl(CH₃)₂", "note": "F* + AlCl(CH₃)₂ → Cl* + AlF(CH₃)₂. Its own record lists a doubt.", "r²SCAN+rVV10": -0.63, "HSE06-D3(BJ)": -0.68, "rev-vdW-DF2": -0.64, "RPBE": -0.46, "ωB97M-V": -0.67}, {"member": "SiCl₂(CH₃)₂", "note": "F* + SiCl₂(CH₃)₂ → Cl* + SiFCl(CH₃)₂. The surface after is in the lowest form that was found with the ligand on that atom, and not the path's own. In that form, a ligand is mainly bonded to a neighbouring Ga atom. Its own record lists a doubt.", "r²SCAN+rVV10": -0.92, "rev-vdW-DF2": -0.89, "RPBE": -0.72, "HSE06-D3(BJ)": -1.02, "ωB97M-V": -0.92}, {"member": "SiCl₄", "note": "F* + SiCl₄ → Cl* + SiFCl₃. The surface after is in the lowest form that was found with the ligand on that atom, and not the path's own. In that form, a ligand is mainly bonded to a neighbouring Ga atom. Its own record lists a doubt.", "r²SCAN+rVV10": -0.99, "rev-vdW-DF2": -0.95, "RPBE": -0.77, "HSE06-D3(BJ)": -1.08, "ωB97M-V": -0.99}, {"member": "SiHCl(CH₃)₂", "note": "F* + SiHCl(CH₃)₂ → Cl* + SiHF(CH₃)₂. The surface after is in the lowest form that was found with the ligand on that atom, and not the path's own. In that form, a ligand is mainly bonded to a neighbouring Ga atom. Its own record lists a doubt.", "r²SCAN+rVV10": -0.84, "rev-vdW-DF2": -0.83, "RPBE": -0.64, "HSE06-D3(BJ)": -0.94, "ωB97M-V": -0.85}, {"member": "TiCl₄", "note": "F* + TiCl₄ → Cl* + TiFCl₃. The surface after is in the lowest form that was found with the ligand on that atom, and not the path's own. In that form, a ligand is mainly bonded to a neighbouring Ga atom. Its own record lists a doubt.", "r²SCAN+rVV10": -0.67, "rev-vdW-DF2": -0.67, "RPBE": -0.56, "HSE06-D3(BJ)": -0.79, "ωB97M-V": -0.71}], "agreement": {"margin": 0.03, "all methods but RPBE": {"on_each_member's_sign": {"agree": 5, "disagree": 0}, "on_each_pair's_order": {"agree": 9, "disagree": 0, "too_close_to_tell": 1}}, "all methods": {"on_each_member's_sign": {"agree": 5, "disagree": 0}, "on_each_pair's_order": {"agree": 9, "disagree": 0, "too_close_to_tell": 1}}, "HSE06-D3(BJ) against r²SCAN+rVV10": {"on_each_member's_sign": {"agree": 5, "disagree": 0}, "on_each_pair's_order": {"agree": 10, "disagree": 0}, "mean_difference": -0.092, "mean_absolute_difference_as_percent_of_the_mean_size": 11.4, "mean_absolute_difference_in_changes_between_members_as_percent_of_their_mean_size": 15.5}, "rev-vdW-DF2 against r²SCAN+rVV10": {"on_each_member's_sign": {"agree": 5, "disagree": 0}, "on_each_pair's_order": {"agree": 9, "disagree": 0, "too_close_to_tell": 1}, "mean_difference": 0.014, "mean_absolute_difference_as_percent_of_the_mean_size": 2.2, "mean_absolute_difference_in_changes_between_members_as_percent_of_their_mean_size": 13.4}, "ωB97M-V against r²SCAN+rVV10": {"on_each_member's_sign": {"agree": 5, "disagree": 0}, "on_each_pair's_order": {"agree": 10, "disagree": 0}, "mean_difference": -0.018, "mean_absolute_difference_as_percent_of_the_mean_size": 2.2, "mean_absolute_difference_in_changes_between_members_as_percent_of_their_mean_size": 12.4}, "RPBE against r²SCAN+rVV10": {"on_each_member's_sign": {"agree": 5, "disagree": 0}, "on_each_pair's_order": {"agree": 10, "disagree": 0}, "mean_difference": 0.18, "mean_absolute_difference_as_percent_of_the_mean_size": 22.2, "mean_absolute_difference_in_changes_between_members_as_percent_of_their_mean_size": 25.8}}}]}